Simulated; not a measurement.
{"material": "Zn(0001) on HfO₂(001) (tetragonal zirconia structure)", "family": "metal films on oxides and halides", "design": {"metal": "Zn(0001)", "substrate": "t-HfO2(001)"}, "interface": "Zn(0001) on HfO₂(001) (tetragonal zirconia structure)", "metal_structure": "hcp", "model": "A clean film on a clean face, at 0 K. It is strained to a common cell with at least six of its atoms to a layer, and never to a smaller one or a multiple of that, even where the two lattices match, so it usually meets the face at many different sites. The work of adhesion is the work to part them, or twice the metal's surface energy if that is less. The contact angle follows from it by the Young–Dupré equation.", "method": "r²SCAN+rVV10 with PAW at 450 eV, in the DFT code. The learned potential PET-MAD searched for the face's reconstruction and the film's placing, and DFT relaxed the lowest that it found, with the ceramic's lower half held and the film's outer layers rigid. There is no dipole correction. Each material's crystal and surface energy, and an insulator's band edges, were calculated once beforehand, and aren't among this design's timed runs.", "check_against_measurements": {"summary": "The work of adhesion was compared with published wetting, mostly read at second hand (Harding 1970, Ogino 1973, Li 1992, Gladkikh 2015, and others). Nearly all is of liquid drops, whose works were divided by 0.78, the median ratio of the liquids' measured tensions to the calculated surface energies. On 46 pairs, changes were 0.73 J/m² off, against 0.84 for predicting none, but changes of substrate alone were no better than predicting none, and Fe, Co and Ni on silica came out about 1 J/m² too low. So the least change is supported only for a change of metal. A single contact angle, fitted to all pairs, does better, at 0.60. Pairs that reacted in the laboratory were left out, though some are allowed here, such as Ti on MgO. The angle was not scored, and the height and the barrier are unchecked. Three pairs that were found later, on Y₂O₃ and BaTiO₃, were missed by 0.4 to 0.6 J/m², and leave those figures nearly as they are. Only 16 of the listed crystals were compared, so the rest are unchecked, as are films of Sb, Bi and compounds.", "properties": {"work of adhesion": {"bar": "missed, with an error in a change of 0.73 J/m² where at most 0.45 was allowed, and 73% of signs right where 80% were needed", "least_change_taken_as_resolved": "0.8 J/m²"}}, "failed": {"a work of adhesion's change between two substrates": "an error in a change of 0.68 J/m², against a bar of 0.45 and 0.60 for predicting no change"}}, "work_of_adhesion_J_per_m2": 0.46, "work_to_part_J_per_m2": 0.46, "work_to_part_before_sides_relax_J_per_m2": 0.58, "work_to_part_by_PET_MAD_J_per_m2": 0.42, "given_back_as_sides_relax_J_per_m2": {"film": 0.11, "ceramic": 0.02}, "contact_angle_degrees": 102, "metal_surface_energy_J_per_m2": 0.58, "ceramic_surface_energy_mean_of_both_faces_J_per_m2": 1.74, "first_layer_above_highest_ceramic_atom_angstrom": 2.56, "first_layer_to_nearest_ceramic_atom": {"Zn–O": {"least_angstrom": 2.22, "mean_angstrom": 2.96, "film_atoms": 13, "film_atoms_near_the_least": 4, "near_means_within_angstrom": 0.35}, "Zn–Hf": {"least_angstrom": 3.38, "mean_angstrom": 3.76, "film_atoms": 13, "film_atoms_near_the_least": 5, "near_means_within_angstrom": 0.35}}, "in_the_top_angstrom_of_a_cell_of_the_bare_face": "1 O and 1 Hf", "area_angstrom2": 76.4, "film_principal_strains": [0.0544, -0.0605], "angle_as_laid_between_film_shortest_in_plane_bond_and_face_shortest_repeat_degrees": 6.3, "k_mesh": [4, 3, 1], "electron_barrier_with_HSE06_edges_eV": 1.28, "ceramic_HSE06_gap_on_its_mesh_eV": 6.36, "barrier_range_over_the_middle_atoms_eV": 0.38, "barrier_definition": "The bulk's HSE06 conduction edge, lined up on the electrostatic potential at the slab's middle atoms, less the slab's r²SCAN+rVV10 Fermi level. The range is the span of those atoms' line-ups. That span is between single sites of a thin, relaxed slab, and isn't the mean's error. In 173 test designs the innermost atoms alone moved the mean by at most about 0.25 eV.", "bulk_HSE06_and_r2SCAN_edges_seconds_on_16_CPUs": 11, "structure_relaxed_by_PET_MAD": {"cell_angstrom": [[-7.137, 0.0, 0.0], [-3.569, -10.706, 0.0], [0.0, 0.0, 30.862]], "elements": ["O", "O", "O", "O", "O", "O", "Hf", "Hf", "Hf", "Hf", "Hf", "Hf", "O", "O", "O", "O", "O", "O", "O", "O", "O", "O", "O", "O", "Hf", "Hf", "Hf", "Hf", "Hf", "Hf", "O", "O", "O", "O", "O", "O", "O", "O", "O", "O", "O", "O", "Hf", "Hf", "Hf", "Hf", "Hf", "Hf", "O", "O", "O", "O", "O", "O", "O", "O", "O", "O", "O", "O", "Hf", "Hf", "Hf", "Hf", "Hf", "Hf", "O", "O", "O", "O", "O", "O", "Zn", "Zn", "Zn", "Zn", "Zn", "Zn", "Zn", "Zn", "Zn", "Zn", "Zn", "Zn", "Zn", "Zn", "Zn", "Zn", "Zn", "Zn", "Zn", "Zn", "Zn", "Zn", "Zn", "Zn", "Zn", "Zn", "Zn", "Zn", "Zn", "Zn", "Zn", "Zn", "Zn", "Zn", "Zn", "Zn", "Zn", "Zn", "Zn", "Zn", "Zn", "Zn", "Zn", "Zn", "Zn", "Zn", "Zn", "Zn", "Zn", "Zn", "Zn", "Zn"], "positions_angstrom": [[-5.413, -7.135, 5.5], [-5.413, -3.566, 5.5], [-8.982, -7.135, 5.5], [-1.844, -3.566, 5.5], [-5.413, -10.703, 5.5], [-8.982, -10.703, 5.5], [-7.2, -7.135, 6.44], [-7.2, -3.566, 6.44], [-3.631, -7.135, 6.44], [-3.631, -3.566, 6.44], [-7.2, -10.704, 6.44], [-3.631, -10.704, 6.44], [-7.196, -5.351, 7.374], [-7.196, -1.782, 7.374], [-3.628, -5.351, 7.374], [-3.628, -1.782, 7.374], [-7.196, -8.92, 7.374], [-3.628, -8.92, 7.374], [-5.396, -7.136, 8.092], [-5.396, -3.567, 8.092], [-8.965, -7.136, 8.092], [-1.828, -3.567, 8.092], [-5.396, -10.704, 8.092], [-8.965, -10.704, 8.092], [-5.349, -5.351, 9.068], [-5.349, -1.782, 9.068], [-8.918, -5.351, 9.068], [-1.78, -1.782, 9.068], [-5.349, -8.92, 9.068], [-8.918, -8.92, 9.068], [-7.137, -5.353, 10.091], [-7.137, -1.784, 10.091], [-3.569, -5.353, 10.091], [-3.569, -1.784, 10.091], [-7.137, -8.922, 10.091], [-3.569, -8.922, 10.091], [-5.373, -7.138, 10.736], [-5.354, -3.571, 10.745], [-8.934, -7.139, 10.723], [-1.792, -3.57, 10.757], [-1.794, -0.008, 10.735], [-5.37, -0.009, 10.745], [-7.144, -7.153, 11.676], [-7.118, -3.59, 11.668], [-3.567, -7.165, 11.66], [-3.556, -3.582, 11.68], [-7.132, -10.716, 11.66], [-10.708, -10.713, 11.683], [-7.347, -5.365, 12.677], [-7.344, -1.802, 12.671], [-3.772, -5.38, 12.656], [-3.79, -1.78, 12.684], [-7.503, -8.949, 12.642], [-3.932, -8.931, 12.665], [-5.723, -7.164, 13.483], [-5.738, -3.588, 13.523], [-9.251, -7.162, 13.46], [-2.221, -3.574, 13.546], [-5.687, -10.712, 13.505], [-9.314, -10.707, 13.521], [-5.948, -5.386, 14.385], [-5.99, -1.798, 14.371], [-2.413, -5.392, 14.362], [-2.432, -1.777, 14.39], [-5.319, -8.922, 14.357], [-8.854, -8.929, 14.33], [-7.718, -5.394, 15.355], [-7.739, -1.848, 15.344], [-4.142, -5.408, 15.306], [-4.18, -1.758, 15.37], [-7.127, -8.941, 15.294], [-3.55, -8.842, 15.363], [-12.473, -4.195, 18.073], [-7.69, -5.141, 17.447], [-10.121, -6.009, 18.251], [-8.038, -7.58, 18.258], [-12.658, -6.704, 18.178], [-10.483, -8.421, 17.421], [-8.17, -10.116, 18.278], [-12.838, -9.199, 18.238], [-10.648, -10.845, 18.326], [-15.44, -12.521, 17.463], [-13.14, -11.7, 18.352], [-10.951, -13.199, 17.418], [-9.643, -3.519, 18.173], [-6.618, -3.811, 20.619], [-9.094, -4.671, 20.585], [-11.604, -5.44, 20.485], [-9.376, -7.126, 20.705], [-6.936, -6.271, 20.558], [-11.826, -7.942, 20.59], [-9.664, -9.571, 20.516], [-14.322, -8.772, 20.541], [-12.085, -10.436, 20.645], [-9.84, -12.07, 20.625], [-14.528, -11.271, 20.763], [-12.328, -12.936, 20.584], [-11.335, -2.934, 20.105], [-12.151, -4.167, 22.992], [-7.484, -4.99, 22.992], [-9.954, -5.814, 22.992], [-7.758, -7.461, 22.992], [-12.425, -6.637, 22.992], [-10.229, -8.284, 22.992], [-8.033, -9.932, 22.992], [-12.7, -9.108, 22.992], [-10.504, -10.755, 22.992], [-15.445, -12.402, 22.992], [-12.974, -11.578, 22.992], [-10.778, -13.226, 22.992], [-9.68, -3.343, 22.992], [-6.569, -3.892, 25.362], [-9.04, -4.716, 25.362], [-11.51, -5.539, 25.362], [-9.314, -7.186, 25.362], [-6.843, -6.363, 25.362], [-11.784, -8.01, 25.362], [-9.588, -9.657, 25.362], [-14.255, -8.834, 25.362], [-12.059, -10.48, 25.362], [-9.863, -12.128, 25.362], [-14.53, -11.304, 25.362], [-12.334, -12.951, 25.362], [-11.236, -3.069, 25.362]]}, "structure_relaxed_by_DFT": {"cell_angstrom": [[-7.137, 0.0, 0.0], [-3.569, -10.706, 0.0], [0.0, 0.0, 30.862]], "elements": ["O", "O", "O", "O", "O", "O", "Hf", "Hf", "Hf", "Hf", "Hf", "Hf", "O", "O", "O", "O", "O", "O", "O", "O", "O", "O", "O", "O", "Hf", "Hf", "Hf", "Hf", "Hf", "Hf", "O", "O", "O", "O", "O", "O", "O", "O", "O", "O", "O", "O", "Hf", "Hf", "Hf", "Hf", "Hf", "Hf", "O", "O", "O", "O", "O", "O", "O", "O", "O", "O", "O", "O", "Hf", "Hf", "Hf", "Hf", "Hf", "Hf", "O", "O", "O", "O", "O", "O", "Zn", "Zn", "Zn", "Zn", "Zn", "Zn", "Zn", "Zn", "Zn", "Zn", "Zn", "Zn", "Zn", "Zn", "Zn", "Zn", "Zn", "Zn", "Zn", "Zn", "Zn", "Zn", "Zn", "Zn", "Zn", "Zn", "Zn", "Zn", "Zn", "Zn", "Zn", "Zn", "Zn", "Zn", "Zn", "Zn", "Zn", "Zn", "Zn", "Zn", "Zn", "Zn", "Zn", "Zn", "Zn", "Zn", "Zn", "Zn", "Zn", "Zn", "Zn", "Zn"], "positions_angstrom": [[-5.413, -7.135, 5.5], [-5.413, -3.566, 5.5], [-8.982, -7.135, 5.5], [-1.844, -3.566, 5.5], [-5.413, -10.703, 5.5], [-8.982, -10.703, 5.5], [-7.2, -7.135, 6.44], [-7.2, -3.566, 6.44], [-3.631, -7.135, 6.44], [-3.631, -3.566, 6.44], [-7.2, -10.704, 6.44], [-3.631, -10.704, 6.44], [-7.196, -5.351, 7.374], [-7.196, -1.782, 7.374], [-3.628, -5.351, 7.374], [-3.628, -1.782, 7.374], [-7.196, -8.92, 7.374], [-3.628, -8.92, 7.374], [-5.396, -7.136, 8.092], [-5.396, -3.567, 8.092], [-8.965, -7.136, 8.092], [-1.828, -3.567, 8.092], [-5.396, -10.704, 8.092], [-8.965, -10.704, 8.092], [-5.349, -5.351, 9.068], [-5.349, -1.782, 9.068], [-8.918, -5.351, 9.068], [-1.78, -1.782, 9.068], [-5.349, -8.92, 9.068], [-8.918, -8.92, 9.068], [-7.137, -5.353, 10.091], [-7.137, -1.784, 10.091], [-3.569, -5.353, 10.091], [-3.569, -1.784, 10.091], [-7.137, -8.922, 10.091], [-3.569, -8.922, 10.091], [-5.377, -7.128, 10.712], [-5.35, -3.564, 10.731], [-8.939, -7.128, 10.696], [-1.79, -3.563, 10.744], [-1.797, -0.0, 10.706], [-5.373, -0.003, 10.718], [-7.146, -7.126, 11.7], [-7.106, -3.556, 11.696], [-3.565, -7.131, 11.682], [-3.546, -3.548, 11.714], [-7.129, -10.685, 11.684], [-10.707, -10.68, 11.706], [-7.338, -5.336, 12.646], [-7.333, -1.772, 12.636], [-3.762, -5.351, 12.633], [-3.775, -1.75, 12.65], [-7.536, -8.92, 12.605], [-3.952, -8.898, 12.627], [-5.729, -7.141, 13.454], [-5.764, -3.556, 13.523], [-9.245, -7.13, 13.429], [-2.247, -3.544, 13.55], [-5.691, -10.676, 13.463], [-9.322, -10.672, 13.487], [-5.971, -5.364, 14.399], [-6.029, -1.754, 14.398], [-2.426, -5.37, 14.389], [-2.455, -1.733, 14.417], [-5.319, -8.896, 14.367], [-8.869, -8.899, 14.347], [-7.737, -5.392, 15.302], [-7.778, -1.753, 15.292], [-4.167, -5.434, 15.268], [-4.218, -1.681, 15.311], [-7.13, -8.915, 15.244], [-3.552, -8.81, 15.292], [-12.318, -4.22, 17.928], [-7.624, -5.092, 17.496], [-10.081, -5.945, 18.055], [-7.955, -7.556, 18.026], [-12.592, -6.714, 17.965], [-10.419, -8.378, 17.462], [-8.184, -10.044, 18.044], [-12.839, -9.185, 18.049], [-10.619, -10.817, 18.089], [-15.437, -12.5, 17.524], [-13.069, -11.663, 18.083], [-10.862, -13.269, 17.627], [-9.748, -3.457, 17.954], [-6.653, -3.87, 20.352], [-9.127, -4.708, 20.349], [-11.625, -5.524, 20.314], [-9.414, -7.174, 20.418], [-6.965, -6.32, 20.321], [-11.868, -7.996, 20.374], [-9.689, -9.634, 20.356], [-14.355, -8.808, 20.347], [-12.143, -10.471, 20.408], [-9.91, -12.129, 20.348], [-14.606, -11.302, 20.397], [-12.38, -12.96, 20.352], [-11.314, -3.053, 20.276], [-12.234, -4.192, 22.698], [-7.567, -5.016, 22.698], [-10.038, -5.839, 22.698], [-7.842, -7.486, 22.698], [-12.508, -6.663, 22.698], [-10.312, -8.31, 22.698], [-8.116, -9.957, 22.698], [-12.783, -9.133, 22.698], [-10.587, -10.78, 22.698], [-15.528, -12.427, 22.698], [-13.057, -11.604, 22.698], [-10.861, -13.251, 22.698], [-9.763, -3.368, 22.698], [-6.652, -3.918, 25.068], [-9.123, -4.741, 25.068], [-11.593, -5.565, 25.068], [-9.397, -7.212, 25.068], [-6.926, -6.388, 25.068], [-11.868, -8.035, 25.068], [-9.672, -9.682, 25.068], [-14.338, -8.859, 25.068], [-12.142, -10.506, 25.068], [-9.946, -12.153, 25.068], [-14.613, -11.329, 25.068], [-12.417, -12.976, 25.068], [-11.319, -3.094, 25.068]]}, "run_times": ["search of a film's placings with PET-MAD (124 atoms): 201 s on 16 vCPUs (AMD EPYC).", "r²SCAN+rVV10 relaxation of a slab, 5 runs (52 to 124 atoms): 54 to 980 s each on 16 vCPUs (AMD EPYC).", "r²SCAN+rVV10 levels of a slab (124 atoms): 143 s on 16 vCPUs (Intel Xeon)."]}